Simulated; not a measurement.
{"property": "formation energy and charge levels of a defect in a 2D semiconductor or insulator", "host": "monolayer WS₂ (2H)", "formula": "WS2", "defect": "Li on a site of S", "symbol": "Li_S", "series": ["Atoms on a site of S, in monolayer WS₂, with what is put in changing", "Monolayers with Li on the site of an anion, with the host changing"], "method": "Plane-wave PAW DFT in our DFT code, on a free-standing monolayer that repeats only in its plane, with no symmetry and no vibrations. r²SCAN+rVV10 made 74 rough relaxations in a cell of 48 sites at one k-point, from different sites, remade bonds, random moves and net spins, and from the lowest neutral shapes among 120 relaxations in a learned potential. The search had no starts from the learned potential PET-MAD. In 3,051 other cases its starts gave a neutral form over 0.1 eV (4% of a typical gap) below the other first starts' in 1.0%, and such a form of another defect in 2.4%. That test covered only neutral states. r²SCAN+rVV10 relaxed the lowest few at each charge in the main cell of 108 sites at Γ, and HSE06, which has no dispersion here, relaxed the lowest few of those, and each charge's shape at the next. r²SCAN+rVV10 also tried HSE06's lowest. rev-vdW-DF2 relaxed only r²SCAN+rVV10's lowest, or failing that HSE06's. Each of these three functionals has its own lattice, which is held. Forces were brought under 0.025 eV/Å. The charges from −2 to +2 were tried. The screened hybrid is a single point on HSE06's structure. It is r²SCAN with a share of exact exchange that follows the sheet's calculated screening, from 7% at short range to 100% at long range. Spin–orbit coupling is only in the values that name it, which are single points with any moment along the normal. Each listed charge's lowest state in the main cell was tested by our DFT code's search for lower electronic states. A charged cell is corrected to a lone defect by our own form of the dielectric-slab correction (after Komsa and others, Phys. Rev. X 4, 031044), with r²SCAN+rVV10's static polarisabilities and the far atoms' potentials.", "lab_check_and_known_error": "This kind missed its lab check for levels, sites and ionisation energies, and passed it for the type of doping. The levels were measured by tunnelling in Mo and W dichalcogenides on substrates, while these sheets are free, and are themselves uncertain by 0.1 to 0.35 eV. With spin–orbit shifts added, HSE06's one-electron levels missed 21 measured depths by 0.30 eV on average (14% of the gap, against a mark of 10%), mostly by being shallower, and ordered 87% of clearly different pairs rightly. Its charge transition levels missed 12 by 0.29 eV (15%), the screened hybrid's by 0.27 (14%), and both ordered only 55% rightly. HSE06 had the measured type of doping in 24 of 26 cases, and the site, shape or spin in 10 of 14, some of them measured on thicker crystals, and two hosts' ionisation energies missed by 3% on average. Before doubtful measurements were set aside those were 25 of 29, 10 of 15 and, for three hosts, 6%. No formation energy was checked against a measurement. In r²SCAN+rVV10, and mostly in Mo and W dichalcogenides, a cell about twice as large moved formation energies and levels by 0.02 eV on average (under 1% of the mean energy or gap), though a shallow carrier's can move by 0.2. In that functional VASP repeated 49 formation energies to 0.02 eV on average (0.7% of their mean size), and 99 levels to under 0.01 eV (0.3% of the gap). In 59 cases from across this kind, a search with three times the starts found an HSE06 state that was over 0.1 eV lower (4% of a typical gap) at 10 of 195 charges, by up to 0.85 eV, though at none in a Mo or W dichalcogenide.", "definitions": "A defect counts as named while its guests stay near their sites and no other atom leaves its own by most of a bond. Other defects of the same atoms, such as swaps, weren't searched in full. Charge transition levels are thermodynamic, between the lowest shapes and spins found at each charge, and include the weakly screened energy of charging a sheet in vacuum. Of the band gaps, only the screened hybrid's and G₀W₀'s have that energy too, so a level just beyond another method's edge (a negative depth) can be inside a free sheet's gap. The screened hybrid's depths can be a few tenths of an eV too large, as its gap is mostly wider than G₀W₀'s and lacks spin–orbit coupling. A substrate or a dielectric would narrow the gap, and make donors and acceptors shallower. A carrier spreads over the cell if its mean weight on the outer half of the atoms is over 60% of that on all. A charge that is only such a carrier isn't counted, and a method that doesn't hold a charge has no value for its levels. A defect that is positive at mid-gap acts as a donor, and one that is negative as an acceptor, while a neutral one may still be a deep trap. There two charges are given where a level lies within 0.1 eV, and a neutral defect's spread carrier counts as given up. The screening length is 2π times the in-plane polarisability. One-electron levels are Kohn–Sham eigenvalues above that method's valence band, aligned by the far atoms with no charge correction. They're among the ten bands on either side of the last filled one, less those that spread over the cell. Without spin or spin–orbit coupling each holds two electrons. HSE06's solid reservoirs have r²SCAN+rVV10's cells, which are scaled to its own minimum unless they hold layers, chains or molecules. In a limit that is rich in one of the host's elements, the monolayer sets the other's, and no further compound is considered. A method in which the monolayer is unstable against its elements has no such limits. Heights count from the bent sheet, and nearest atoms are in Å from the defect's middle, with z along the normal. Moments are Hirshfeld's. A small v is a vacancy.", "notes": ["At the charge +2, r²SCAN+rVV10 didn't hold a further hole at the defect.", "In r²SCAN+rVV10 the level to the charge -2 lies well inside the conduction band, and isn't listed."], "host_values": {"lattice_constants_Å": {"HSE06": [3.159], "r²SCAN+rVV10": [3.17], "rev-vdW-DF2": [3.173]}, "bonds_in_HSE06_Å": {"W–S": [2.4]}, "band_gap_eV": {"HSE06": 2.36, "screened hybrid": 2.93, "r²SCAN+rVV10": 1.97, "rev-vdW-DF2": 1.86, "r²SCAN+rVV10 with spin–orbit coupling": 1.71, "G₀W₀ from r²SCAN, on HSE06's structure": 2.7}, "valence_band_from_the_vacuum_eV": {"HSE06": -6.11, "screened hybrid": -6.43, "r²SCAN+rVV10": -5.95, "rev-vdW-DF2": -5.93, "r²SCAN+rVV10 with spin–orbit coupling": -5.72}, "static_screening_length_in_r²SCAN+rVV10_Å": 37.7, "formation_energy_eV_per_formula_unit": {"HSE06": -2.74, "r²SCAN+rVV10": -2.55, "rev-vdW-DF2": -2.49}}, "formation_energy_when_neutral_eV": {"from bcc Li and α-S": {"HSE06": 2.28, "r²SCAN+rVV10": 2.27, "rev-vdW-DF2": 2.24}, "on the two limits": "They are lower bounds, since a guest's own compounds with the host's elements may form first, which can raise them by several eV.", "W-rich, with Li from bcc Li": {"HSE06": 0.91, "r²SCAN+rVV10": 1.0, "rev-vdW-DF2": 0.99}, "S-rich, with Li from bcc Li": {"HSE06": 2.28, "r²SCAN+rVV10": 2.27, "rev-vdW-DF2": 2.24}}, "charge_with_the_Fermi_level_at_mid_gap": {"HSE06": "0", "screened hybrid": "0", "r²SCAN+rVV10": "0", "rev-vdW-DF2": "0"}, "charges_stable_within_the_gap": {"HSE06": [1, 0, -1], "screened hybrid": [1, 0, -1]}, "charge_transition_levels": [{"transition": "(+1/0)", "from_the_vacuum_eV": {"HSE06": -5.24, "screened hybrid": -5.27, "r²SCAN+rVV10": -5.26, "rev-vdW-DF2": -5.28, "r²SCAN+rVV10 with spin–orbit coupling": -5.25}, "above_the_valence_band_eV": {"HSE06": 0.87, "screened hybrid": 1.16, "r²SCAN+rVV10": 0.69, "rev-vdW-DF2": 0.65, "r²SCAN+rVV10 with spin–orbit coupling": 0.47}, "below_the_conduction_band_eV": {"HSE06": 1.49, "screened hybrid": 1.77, "r²SCAN+rVV10": 1.28, "rev-vdW-DF2": 1.21, "r²SCAN+rVV10 with spin–orbit coupling": 1.24}}, {"transition": "(0/-1)", "from_the_vacuum_eV": {"HSE06": -4.13, "screened hybrid": -4.15, "r²SCAN+rVV10": -4.15, "rev-vdW-DF2": -4.17, "r²SCAN+rVV10 with spin–orbit coupling": -4.12}, "above_the_valence_band_eV": {"HSE06": 1.98, "screened hybrid": 2.28, "r²SCAN+rVV10": 1.81, "rev-vdW-DF2": 1.76, "r²SCAN+rVV10 with spin–orbit coupling": 1.6}, "below_the_conduction_band_eV": {"HSE06": 0.38, "screened hybrid": 0.64, "r²SCAN+rVV10": 0.17, "rev-vdW-DF2": 0.1, "r²SCAN+rVV10 with spin–orbit coupling": 0.11}}], "agreement_of_the_methods": "HSE06, r²SCAN+rVV10 and rev-vdW-DF2 agree on the sign of the formation energy from the elements, and span 0.04 eV, or 2% of the largest. HSE06, screened hybrid, r²SCAN+rVV10 and rev-vdW-DF2 agree on its charge at mid-gap. From the vacuum, the 4 functionals' (+1/0) levels span 0.04 eV, or 2% of HSE06's gap. From the vacuum, the 4 functionals' (0/-1) levels span 0.04 eV, or 2% of HSE06's gap.", "states": [{"charge": 1, "method": "HSE06", "net_spin_μB": 0, "structure": "One Li lies 0.99 Å outwards and 0.86 Å sideways from a site of S, with 2 S at 2.56 Å and 2 W at 3.02 Å. From it, that site's other neighbours are 1 W at 3.68 Å.", "Bader_charges_e": ["Li +0.92"], "one_electron_levels_in_the_gap_eV": {"HSE06": ["1.62: empty, 66% on W, 31% on S", "1.65: empty, 66% on W, 31% on S"], "r²SCAN+rVV10 with spin–orbit coupling": ["0.92 (×2): empty", "1.10 (×2): empty"]}, "charge_correction_eV": 0.89, "nearest_atoms": ["Li 0.00 0.43 2.48", "W 0.00 -2.18 -0.10", "W -1.52 0.45 -0.12", "W 1.52 0.45 -0.12", "S -1.53 2.23 1.50", "S 1.53 2.23 1.50", "S -3.07 -0.43 1.49", "S 3.06 -0.43 1.49", "S 1.54 -3.09 1.50", "S -1.54 -3.09 1.50", "S 0.00 -0.44 -1.72"], "next_states_found": [{"higher_by_eV": {"HSE06": 0.03}, "net_spin_μB": 0, "structure": "One Li lies 1.02 Å outwards and 0.75 Å sideways from a site of S, with 2 S at 2.63 and 2.66 Å and 3 W at 2.85, 3.42 and 3.45 Å."}]}, {"charge": 0, "method": "HSE06", "net_spin_μB": 1, "structure": "One Li lies 0.76 Å outwards and 0.57 Å sideways from a site of S, with 2 S at 2.69 Å and 3 W at 2.88 (×2) and 3.26 Å.", "largest_moments_μB": ["W 0.40", "W 0.40"], "Bader_charges_e": ["Li +0.91"], "one_electron_levels_in_the_gap_eV": {"HSE06": ["0.89: up, filled, 65% on W, 30% on S", "1.98: up, empty, 67% on W, 29% on S", "2.01: down, empty, 64% on W, 31% on S, 5% on Li", "2.07: down, empty, 66% on W, 30% on S"], "r²SCAN+rVV10 with spin–orbit coupling": ["0.73: filled", "1.30: empty", "1.35: empty", "1.48: empty"]}, "nearest_atoms": ["Li 0.00 0.00 2.24", "W -0.01 -2.28 -0.09", "W -1.60 0.29 -0.16", "W 1.57 0.29 -0.16", "S 1.53 2.06 1.48", "S -1.55 2.06 1.48", "S 1.53 -3.20 1.50", "S -1.56 -3.20 1.50", "S -3.11 -0.58 1.49", "S 3.09 -0.58 1.48", "S -0.01 -0.55 -1.72"]}, {"charge": -1, "method": "HSE06", "net_spin_μB": 2, "structure": "One Li lies 0.59 Å outwards from a site of S, with 3 W at 2.85 Å.", "largest_moments_μB": ["W 0.52", "W 0.52", "W 0.52", "Li 0.06"], "Bader_charges_e": ["Li +0.90"], "one_electron_levels_in_the_gap_eV": {"HSE06": ["1.19 (×2): up, filled, 65% on W, 29% on S, 6% on Li", "0.07: down, filled, 58% on W, 39% on S"], "r²SCAN+rVV10 with spin–orbit coupling": ["0.97: filled", "1.12: filled", "1.65: empty"]}, "charge_correction_eV": 0.72, "nearest_atoms": ["Li 0.00 0.00 2.07", "W -1.57 0.91 -0.15", "W 1.55 0.91 -0.15", "W -0.01 -1.79 -0.15", "S 1.53 -2.65 1.48", "S 3.06 0.01 1.48", "S -3.08 0.01 1.48", "S -1.54 2.67 1.48", "S 1.52 2.67 1.48", "S -1.55 -2.65 1.48", "S -0.01 0.01 -1.71"], "next_states_found": [{"higher_by_eV": {"HSE06": 0.08}, "net_spin_μB": 0, "structure": "One Li lies 0.62 Å outwards and 0.38 Å sideways from a site of S, with 3 W at 2.75 and 2.95 (×2) Å."}]}], "run_times": ["r²SCAN+rVV10 single point in our DFT code (48 atoms): 13 s on 4 vCPUs (AMD EPYC).", "r²SCAN+rVV10 rough relaxations of the search, up to eight in turn, in our DFT code, 18 runs (48 atoms): 80 to 4,045 s each on 4 vCPUs (AMD EPYC 9755).", "relaxations with a learned potential, and not DFT (48 atoms): 3 s on one shared H100.", "r²SCAN+rVV10 single point in our DFT code, 5 runs (108 atoms): 21 to 120 s each on 16 vCPUs (AMD EPYC, AMD EPYC 9755).", "r²SCAN+rVV10 relaxation in our DFT code, 8 runs (108 atoms): 60 to 837 s each on 16 vCPUs (AMD EPYC 9755, Intel Xeon 6975P-C).", "HSE06 single point in our DFT code (108 atoms): 15 s on one H200.", "HSE06 relaxation in our DFT code, 10 runs (108 atoms): 10 to 56 s each on one H100.", "HSE06 search for a lower electronic state in our DFT code, 5 runs (108 atoms): 33 to 60 s each on one H100.", "r²SCAN+rVV10 search for a lower electronic state in our DFT code, 5 runs (108 atoms): 252 to 447 s each on 16 vCPUs (AMD EPYC 9755, Intel Xeon 6975P-C).", "screened hybrid single point in our DFT code (108 atoms): 20 s on one H200.", "screened hybrid single point with a search for a lower electronic state in our DFT code, 3 runs (108 atoms): 29 to 81 s each on one H100.", "rev-vdW-DF2 single point in our DFT code (108 atoms): 19 s on 16 vCPUs (AMD EPYC).", "rev-vdW-DF2 relaxation with a search for a lower electronic state in our DFT code, 3 runs (108 atoms): 70 to 243 s each on 16 vCPUs (AMD EPYC 9755).", "r²SCAN+rVV10 spin–orbit single point in our DFT code (108 atoms): 9 s on one H200.", "r²SCAN+rVV10 spin–orbit single point with a search for a lower electronic state in our DFT code, 3 runs (108 atoms): 17 to 38 s each on one H100."]}